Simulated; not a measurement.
{"formula": "Y3NiRh2", "space_group": "P4/mmm", "property": "orbital make-up of the electronic states", "method": {"name": "r²SCAN, with Löwdin's projections of the states", "program": "our DFT code", "known_error": "In our tests on 61 crystals, our DFT code and VASP agreed within 0.05 eV on a centre and 1 point on a share nine times in ten, but another choice of orbitals often changes a share by 10 to 60% of itself, and typically moves a centre by 0.1 eV, or by 0.3 for an early metal's d and 0.7 for a metal's p."}, "notes": ["Our DFT code projects the states on free atoms' orbitals, made orthogonal by Löwdin's method, and our own script averages over energy, so counts and shares are approximate.", "A shell's centre is the mean energy of the middle 80% of its filled states, over all its element's atoms, and its marks are the means around their 10% and 90% points. Its count includes its share of the bonds, so a formally empty shell has one too.", "Energies are from the Fermi level, and states are counted down to −12 eV, or −17 for Y 4d. A shell may have gaps between its marks, so its centre is a mean and needn't be a level. Weight in a distant band can pull a mark far out, and the centre too.", "Densities of states are of both spins, and are converged to about 5%, except beside narrow peaks and in dips. Those at the Fermi level are averaged over about 0.1 eV, so beside a steep edge they take in its tail.", "The rest of the states lies in shells that aren't named, such as most elements' outer s, or in no orbital, as between the atoms. Most metals' empty p shells aren't projected on, so their neighbours' counts and shares take in part of that weight.", "The d shell of Y is wide enough to take in part of the neighbours' states, so its weight in the filled states and at the Fermi level can be too high."], "values": {"filled_shells": {"Y 4d": {"electrons_per_atom": 2.1, "centre_eV": -2.45, "lower_mark_eV": -3.8, "upper_mark_eV": -0.7}, "Ni 3d": {"electrons_per_atom": 8.9, "centre_eV": -1.79, "lower_mark_eV": -2.5, "upper_mark_eV": -1.1}, "Rh 4d": {"electrons_per_atom": 8.4, "centre_eV": -2.52, "lower_mark_eV": -3.5, "upper_mark_eV": -1.5}}, "states_at_the_fermi_level_per_eV_per_atom": 0.53, "mean_states_per_eV_per_atom_in_ranges_from_the_fermi_level": {"−1.5 to 0 eV": 0.59, "−0.3 to 0 eV": 0.46, "0 to 0.3 eV": 0.6, "0 to 1.5 eV": 0.72}, "shares_at_the_fermi_level_percent": {"Y 4d": 38, "Rh 4d": 26, "Ni 3d": 14, "the rest": 21}, "states_at_the_fermi_level_per_eV_per_atom_of_its_element": {"Y 4d": 0.4, "Ni 3d": 0.45, "Rh 4d": 0.42}}, "structure": {"cell": {"a": 3.386, "c": 10.304}, "sites": [["Y", "1a", 0, 0, 0], ["Y", "2g", 0, 0, 0.3356], ["Ni", "1d", 0.5, 0.5, 0.5], ["Rh", "2h", 0.5, 0.5, 0.1685]], "relaxed_in": "r²SCAN", "starting_structure": "a calculated one from the Alexandria database"}, "ground_state": {"method": "r²SCAN", "program": "our DFT code", "energy_above_hull_meV_per_atom": 24, "magnetic_order": "none"}, "notes_on_the_results": {"notes": ["Within 1.5 eV of the Fermi level the density of states, per eV and atom and averaged over about 0.1 eV, is highest (1.94) at the lower end of that range. Within 1.5 eV of the Fermi level it is lowest (0.32) at −0.40 eV."]}, "run_times": {"this_property": ["Our DFT code, r²SCAN single point with density of states (6 atoms, 484 k-points, 2,527-point k-mesh for the density of states): 74 s on 4 vCPUs (Intel Xeon)."]}}